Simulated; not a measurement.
{"formula": "Pb2ZnTeO6", "space_group": "C2/m", "property": "refractive index and optical absorption", "method": {"name": "r²SCAN by independent particles, moved to HSE06's gap, without excitons, local fields, phonons or spin–orbit coupling", "program": "dft", "known_error": "In our tests on 54 crystals with direct gaps over 1.2 eV, it missed the refractive index measured below the gap by 3% on average, while Abbe numbers were about a quarter too high, and absorption near the edge was often only half the measured."}, "notes": ["If p, d or f levels of Pb and Te form a band edge, spin–orbit coupling mixes them, which can brighten a weak or forbidden transition, though not one that parity forbids.", "The onsets share the error of HSE06's gap. In our tests on 150 semiconductors to which it gave 1 to 4 eV, HSE06 missed the measured gap by 0.3 eV on average, and was up to about 1 eV too narrow in ionic ones.", "The remaining notes are on the crystal's structure and ground state.", "The gap of an oxide of Zn, Cd, In or tetravalent Sn in r²SCAN is often half the real one."], "values": {"refractive_index_at_long_wavelengths": 2.25, "electronic_permittivity": 5.07, "refractive_index_at_589_nm": 2.32, "refractive_index_at_589_nm_by_polarisation": {"along b": 2.31, "at 59° from a": 2.31, "at 23° from c": 2.33}, "birefringence_at_long_wavelengths": 0.013, "birefringence_at_589_nm": 0.016, "abbe_number": 26, "onset_of_direct_absorption_at_1_per_μm_eV": 3.79, "onset_above_band_gap_eV": 0.96, "onset_of_direct_absorption_at_10_per_μm_eV": 4.84, "direct_absorption_at_589_nm_per_μm": 0, "efficiency_of_an_ideal_solar_cell_0.5_μm_thick_by_direct_absorption_percent": 0.2}, "structure": {"cell": {"a": 9.759, "b": 5.665, "c": 5.73, "beta": 125.59}, "sites": [["Pb", "4i", 0.2486, 0, 0.7413], ["Zn", "2a", 0, 0, 0], ["Te", "2d", 0, 0.5, 0.5], ["O", "4i", 0.26, 0, 0.2072], ["O", "8j", 0.0306, 0.2588, 0.2945]], "relaxed_in": "r²SCAN", "starting_structure": "a calculated one from the Open Quantum Materials Database"}, "ground_state": {"method": "r²SCAN", "program": "dft", "energy_above_hull_meV_per_atom": 33, "magnetic_order": "none"}, "notes_on_the_results": {"notes": ["Every transition is moved up by 1.03 eV, which makes the least direct gap 3.50 eV, as in HSE06. The band gap in HSE06 is 2.83 eV, and without phonons nothing is absorbed between the two.", "The transition across r²SCAN's least direct gap, at Γ, is forbidden or nearly so: its Kane energy 2|p|²/m is under 0.01 eV. The first transition at that point whose mean Kane energy is 1 eV or more lies 1.26 eV higher.", "The polarisations' onsets lie close together: their spread, from where one reaches 1 per μm to where all do, is 0.06 eV.", "Up to 10 eV, the mean ε₂, smoothed by 0.1 eV, has peaks of 7.7 at 6.5 eV, 7.8 at 7.6 eV and 5.8 at 9.4 eV.", "Sunlight (AM1.5G) offers 2.8 mA/cm² above the band gap of 2.83 eV, of which a film 500 nm thick on a mirror, with no reflection at its front, absorbs 0.1 by direct transitions. With only the radiative loss of a perfect absorber with that gap, a film's efficiency would be 0.2%. With so indirect a gap a real film also absorbs with a phonon's help, as silicon does, and could be far more efficient."]}, "run_times": {"this_property": ["HSE06 single point with band energies (10 atoms, 4×4×4 k-mesh, bands at 2 k-points): 14 s on 16 vCPUs (Intel Xeon).", "r²SCAN single point with independent-particle optics (10 atoms, 5×5×5 k-mesh, 75 bands, k·p interpolation between the k-points): 60 s on 4 vCPUs (Intel Xeon).", "r²SCAN single point with independent-particle optics (10 atoms, 5×5×5 k-mesh, 1 k-point for the optics, 15 empty bands): 22 s on 4 vCPUs (Intel Xeon).", "Together these used 9.2 vCPU-minutes."]}}